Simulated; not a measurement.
{"formula": "FeHfSbO6", "space_group": "P4_2nm", "property": "altermagnetism and spin splitting", "method": {"name": "r²SCAN+U (U = 2.5 eV on Fe)", "program": "dft", "known_error": "Its classing of a given order agreed with a second analysis for all 137 antiferromagnets in our tests, so it is as sure as the calculated order and structure."}, "notes": ["These values belong to the calculated collinear order, which may well not be the real one, and another order would have others.", "In the calculated order, spins are opposed in half of the Fe–Fe pairs at 4.72 Å and in half at 5.76 Å. The real crystal's pattern can be another.", "The values leave out spin–orbit coupling.", "The remaining notes are on the crystal's structure and ground state.", "In our tests on oxides, the gap in r²SCAN with a U missed measured ones by 0.5 eV on average, and was about as often too wide as too narrow.", "r²SCAN+U can choose the wrong magnetic order, or give one to a crystal that really has none."], "values": {"is_altermagnet": false, "largest_spin_moment_within_a_sphere_μB": 4.06, "best_other_order_less_best_altermagnet_meV_per_magnetic_atom": -6.4}, "structure": {"cell": {"a": 4.722, "c": 9.38}, "sites": [["Fe", "2a", 0, 0, 0], ["Hf", "2a", 0, 0, 0.3309], ["Sb", "2a", 0, 0, 0.6662], ["O", "4c", 0.1892, 0.1892, 0.8293], ["O", "4c", 0.1957, 0.1957, 0.5063], ["O", "4c", 0.2018, 0.2018, 0.1645]], "relaxed_in": "r²SCAN+U (U = 2.5 eV on Fe)", "starting_structure": "a guess, made by putting other elements into another crystal's structure, and relaxing or resizing it with learned potentials"}, "ground_state": {"method": "r²SCAN+U", "program": "dft", "energy_above_hull_meV_per_atom": 25, "magnetic_order": "antiferromagnetic"}, "notes_on_the_results": {"notes": ["It isn't an altermagnet, since a translation takes one spin's atoms to the other's, which makes the two spins' bands the same at every k-point. Of the orders that were searched, the best altermagnet lies 6.4 meV per Fe higher."]}}